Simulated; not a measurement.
{"formula": "NH5FeP3O10", "space_group": "C2/c", "property": "electronic permittivity and Born charges", "method": {"name": "HSE06 perturbation theory, with the ions held, on the structure from r²SCAN+U (U = 2.5 eV on Fe), in its magnetic order", "program": "dft", "known_error": "In our tests of HSE06 on 15 magnetic insulators, beside four in which it gave no value or didn't finish, the electronic permittivity was typically 6% from the measured one, and no crystal's mean error was much over 10%, except in two compounds of Eu, whose values were 20 and 51% too high, but no tested crystal was molecular or hydrogen-bonded."}, "notes": ["The indices and the reflectance, at normal incidence, hold well below the gap and above the vibrations, and the polarisability is by Clausius and Mossotti's relation. A single permittivity is a mean over directions, and the single index and the reflectance follow from the mean electronic permittivity. The principal indices are listed lowest first, and the birefringence is their spread.", "Tensors have x along a and y in the plane of a and b, and a Born tensor is that of the atom at its site's listed position, with a row for each direction of the field. An element's sites are numbered in the structure's order.", "The remaining notes are on the crystal's structure and ground state.", "In our tests on oxides, the gap in r²SCAN with a U missed measured ones by 0.5 eV on average, and was about as often too wide as too narrow.", "r²SCAN+U can choose the wrong magnetic order, or give one to a crystal that really has none."], "caution": "Some of these results are doubtful; see the notes after them.", "values": {"electronic_permittivity": 2.55, "refractive_index": 1.6, "principal_refractive_indices": [1.562, 1.609, 1.621], "birefringence": 0.059, "reflectance_below_the_gap": 0.053, "electronic_polarisability_Å3_per_formula_unit": 18.1, "electronic_permittivity_tensor": [[2.44, 0, 0.02], [0, 2.59, 0], [0.02, 0, 2.63]], "born_charges_e": [{"site": "N", "mean": -0.57, "tensor": [[-0.63, 0, -0.18], [0, -0.72, 0], [-0.18, 0, -0.35]]}, {"site": "H1", "mean": 1.14, "tensor": [[0.26, 0.06, 0.2], [0.23, 0.64, 1.21], [0.43, 0.57, 2.53]]}, {"site": "H2", "mean": 0.39, "tensor": [[0.36, -0.05, 0.07], [-0.03, 0.47, -0.08], [0.04, -0.05, 0.35]]}, {"site": "H3", "mean": 0.55, "tensor": [[0.65, -0.3, 0.17], [-0.35, 0.67, -0.19], [0.17, -0.16, 0.33]]}, {"site": "Fe", "mean": 3.95, "tensor": [[3.34, 0.69, -0.23], [0.2, 4.03, 0.09], [0.21, 0.17, 4.49]]}, {"site": "P1", "mean": 3.72, "tensor": [[4.2, 0, 0.89], [0, 3.5, 0], [0.81, 0, 3.45]]}, {"site": "P2", "mean": 3.82, "tensor": [[3.62, 0.48, -0.29], [0.3, 4.07, -0.53], [-0.7, -0.28, 3.78]]}, {"site": "O1", "mean": -1.72, "tensor": [[-1.79, -0.38, -0.94], [-0.33, -1.39, -0.55], [-0.84, -0.48, -1.99]]}, {"site": "O2", "mean": -1.74, "tensor": [[-2.51, 1.06, -0.33], [1.0, -1.59, 0.02], [-0.35, 0.09, -1.12]]}, {"site": "O3", "mean": -1.76, "tensor": [[-1.08, 0.23, -0.02], [0.34, -1.99, -0.78], [0.06, -0.59, -2.22]]}, {"site": "O4", "mean": -1.79, "tensor": [[-1.16, 0.06, 0.02], [0.07, -2.4, -0.95], [0.04, -1.01, -1.81]]}, {"site": "O5", "mean": -1.87, "tensor": [[-1.68, -0.52, 0.98], [-0.52, -1.55, 0.88], [0.96, 0.7, -2.38]]}]}, "structure": {"cell": {"a": 12.204, "b": 8.275, "c": 9.579, "beta": 113.39}, "sites": [["N", "4e", 0, 0.5508, 0.25], ["H", "4c", 0.25, 0.25, 0], ["H", "8f", 0.0092, 0.4771, 0.3392], ["H", "8f", 0.0754, 0.3778, 0.78], ["Fe", "4d", 0.25, 0.25, 0.5], ["P", "4e", 0, 0.1183, 0.25], ["P", "8f", 0.2125, 0.0728, 0.7934], ["O", "8f", 0.0736, 0.2139, 0.3887], ["O", "8f", 0.0812, 0.004, 0.1995], ["O", "8f", 0.1877, 0.2221, 0.8704], ["O", "8f", 0.2121, 0.4474, 0.5945], ["O", "8f", 0.2402, 0.3877, 0.3252]], "relaxed_in": "r²SCAN+U (U = 2.5 eV on Fe)", "starting_structure": "a calculated one from the Materials Project"}, "ground_state": {"method": "r²SCAN+U", "program": "dft", "energy_above_hull_meV_per_atom": 0, "magnetic_order": "antiferromagnetic"}, "notes_on_the_results": {"notes": ["The structure's stability wasn't tested in HSE06. In r²SCAN+U a vibration at Γ is imaginary, at 392i cm⁻¹."]}, "run_times": {"this_property": ["HSE06 single point (40 atoms, 9 k-points, spin-polarised): 24 s on 16 vCPUs (AMD EPYC).", "HSE06 DFPT permittivity and Born charges with their ground state (40 atoms, 9 k-points, further k-points of its own for the field's response, spin-polarised): 13 min on 32 vCPUs (Intel Xeon).", "Together these used 7.2 vCPU-hours."]}}